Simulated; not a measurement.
{"formula": "La2Zn17", "space_group": "R-3m", "property": "optical response and colour of a metal", "method": {"name": "r²SCAN", "program": "dft", "known_error": "In our tests on 21 metals, its reflectance near 633 nm missed the measured one by 4 percentage points in the median, but by 19 to 28 in copper, TiN and AuAl₂, and in an earlier test by 38 in VN."}, "notes": ["The spectrum is that of independent particles, without local fields or spin–orbit coupling. The free electrons' damping isn't calculated, but taken as 0.1 eV. The transitions between bands are smeared by 0.1 eV, and their lifetimes, which would smooth peaks and dips, are left out.", "A reflectance is a flat surface's at normal incidence, and the colour is that of its mirror reflection in daylight. They and ε are means over polarisations. The film is free-standing and has that mean ε, and the sunlight is AM1.5G. The sphere is far smaller than the wavelength, and a value for a range is a mean over photon energy.", "r²SCAN misplaces the f levels of La, so the transitions from or to them are unreliable.", "The lowest plasmon is taken as the first energy at which ε₁ rises through zero with an ε₂ under 2, or under 5 if that zero is sharp. The strongest peak of energy loss can lie far higher. Over 8 eV ε₁ often grazes zero, so the plasmon can be many eV wide, and another zero could have counted. Its energy hasn't been tested against measurement."], "values": {"unscreened_plasma_energy_of_free_electrons_eV": 4.07, "least_unscreened_plasma_energy_over_polarisations_eV": 4.01, "polarisation_of_plasmon_and_onset": "none, as they are those of the mean ε", "lowest_plasmon_eV": 12.4, "interband_onset_eV": null, "reflectance_percent": {"450 nm": 70, "550 nm": 68, "633 nm": 65, "650 nm": 64}, "permittivity_at_633_nm": {"ε1": -3.6, "ε2": 37}, "interband_ε2": {"0.5 eV": 81, "0.75 eV": 60, "1 eV": 46, "1.25 eV": 40, "1.5 eV": 39, "2 eV": 37, "3 eV": 14, "5 eV": 6.2}, "plasmonic_quality_−ε1/ε2_at_633_nm": 0.1, "colour_CIELAB": {"L*": 86, "a*": -2, "b*": -2, "C*": 3}, "sunlight_absorbed_by_an_opaque_piece_percent": 33, "daylight_through_a_10_nm_film_percent": 11, "width_of_hyperbolic_range_eV": 0.0, "absorption_of_a_small_sphere_in_water_um2_per_um3": {"400 to 700 nm": 9.8, "700 to 1350 nm": 3.5}, "mean_interband_ε2_from_800_to_2500_nm": 50}, "structure": {"cell": {"a": 9.018, "c": 13.173}, "sites": [["La", "6c", 0, 0, 0.3369], ["Zn", "6c", 0, 0, 0.0978], ["Zn", "9d", 0.5, 0, 0.5], ["Zn", "18f", 0.2886, 0, 0], ["Zn", "18h", 0.1642, 0.8358, 0.4886]], "relaxed_in": "r²SCAN", "starting_structure": "a measured one from the Crystallography Open Database"}, "ground_state": {"method": "r²SCAN", "program": "dft", "energy_above_hull_meV_per_atom": 0, "magnetic_order": "none"}, "notes_on_the_results": {"notes": ["The free electrons' plasma energy is 4.07 eV (4.0 across c and 4.2 along c). The mean ε₁ first rises through zero at 1.20 eV, but with an ε₂ of 41 that is too damped to count as a plasmon. The lowest zero that is sharp, or has little loss, is the plasmon at 12.40 eV.", "The mean ε₂ of the transitions between bands is already over 1 at 0.3 eV, the lowest energy that is looked at, so no onset is given. A clear window, in which it stays under 1 just above the plasmon, is looked for only where the plasmon lies under 5 eV.", "The absorption of a small sphere of it in water has no strong, clear peak between 0.5 and 5 eV, but rises to 61 μm² per μm³ by 5 eV. The sphere's plasmon needs ε₁ near −3.5 and a small ε₂.", "From 1.35 eV to 1.75 eV, ε₁ is negative for one polarisation and positive for another. But to count as hyperbolic it has to be larger in size than ε₂ in both, and no such range is 0.05 eV wide. Within that stretch it comes nearest at 1.55 eV, where ε is 3.6 + 39i across c and −3.9 + 41i along c."]}, "run_times": {"this_property": ["r²SCAN single point with independent-particle optics (19 atoms, 200 k-points, 117 empty bands): 35 min on 4 vCPUs (AMD EPYC)."]}}